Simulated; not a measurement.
{"formula": "GeO2", "space_group": "C2/m", "property": "refractive index and optical absorption", "method": {"name": "r²SCAN by independent particles, moved to HSE06's gap, without excitons, local fields, phonons or spin–orbit coupling", "program": "dft", "known_error": "In our tests on 54 crystals with direct gaps over 1.2 eV, it missed the refractive index measured below the gap by 3% on average, while Abbe numbers were about a quarter too high, and absorption near the edge was often only half the measured."}, "notes": ["The remaining notes are on the crystal's structure and ground state.", "The gap in r²SCAN is typically 20 to 30% too narrow, by our tests."], "values": {"refractive_index_at_long_wavelengths": 1.89, "electronic_permittivity": 3.56, "refractive_index_at_589_nm": 1.91, "refractive_index_at_589_nm_by_polarisation": {"along c": 1.86, "along a": 1.91, "along b": 1.96}, "birefringence_at_long_wavelengths": 0.095, "birefringence_at_589_nm": 0.095, "abbe_number": 54, "onset_of_direct_absorption_at_1_per_μm_eV": 4.91, "onset_above_band_gap_eV": 0.64, "onset_of_direct_absorption_at_10_per_μm_eV": 6.16, "direct_absorption_at_589_nm_per_μm": 0, "efficiency_of_an_ideal_solar_cell_0.5_μm_thick_by_direct_absorption_percent": 0.0}, "measured": ["Measured on GeO2 (P42/mnm): electronic permittivity 4.4 (along c).", "Measured on GeO2 (P42/mnm): electronic permittivity 4.1 (in the basal plane).", "Measured on GeO2 (amorphous): refractive index 1.6.", "Measured on GeO2 (P3121): refractive index 1.735 (at 589 nm, along c, polarizing microscope).", "Measured on GeO2 (P3221): refractive index 1.695 (single crystal, at 589 nm, in the basal plane, polarizing microscope).", "Measured on GeO2 (quartz, P3121): refractive index 1.735.", "Measured on GeO2 (amorphous): refractive index 1.61 (at 587.1 nm).", "Measured on GeO2 (hexagonal, P3121): size of the birefringence 0.04."], "structure": {"cell": {"a": 13.656, "b": 2.869, "c": 4.493, "beta": 92.53}, "sites": [["Ge", "2a", 0, 0, 0], ["Ge", "4i", 0.3416, 0, 0.4743], ["O", "4i", 0.0974, 0, 0.3151], ["O", "4i", 0.2265, 0, 0.7136], ["O", "4i", 0.4368, 0, 0.1829]], "relaxed_in": "r²SCAN", "starting_structure": "a calculated one from the Open Quantum Materials Database"}, "ground_state": {"method": "r²SCAN", "program": "dft", "energy_above_hull_meV_per_atom": 46, "magnetic_order": "none"}, "notes_on_the_results": {"notes": ["Every transition is moved up by 1.20 eV, which makes the least direct gap 4.37 eV, as in HSE06. The band gap in HSE06 is 4.28 eV, and without phonons nothing is absorbed between the two.", "The transition across r²SCAN's least direct gap, at Γ, is forbidden or nearly so: its Kane energy 2|p|²/m is under 0.01 eV. The first transition at that point whose mean Kane energy is 1 eV or more lies 0.69 eV higher.", "Direct absorption that is under 1 per μm, but can still matter in a thick piece, begins at the least direct gap of 4.37 eV.", "Some polarisation reaches 1 per μm at 4.52 eV, and at 5.66 eV all of them do, a spread of 1.14 eV. The first polarisation lies perpendicular to the ab plane and the last along b, 90° apart.", "Up to 11 eV, the mean ε₂, smoothed by 0.1 eV, has a peak of 2.9 at 9.6 eV.", "The onsets share the error of HSE06's gap. In our tests on crystals other than halides to which it gave 4 to 6 eV, HSE06 missed 14 measured band gaps by 0.4 eV on average, nearly always too narrow, and 28 edges of absorption by as much, either way.", "The remaining notes are on the crystal's structure and ground state.", "The crystal lies 46 meV per atom above another structure of this formula, one from the Materials Project in space group P4_2/mnm."]}, "run_times": {"this_property": ["HSE06 single point (9 atoms, 64 k-points): 7 s on 16 vCPUs (AMD EPYC).", "r²SCAN single point with independent-particle optics (9 atoms, 200 k-points, 62 bands, k·p interpolation between the k-points): 23 s on 4 vCPUs (AMD EPYC).", "r²SCAN single point with independent-particle optics (9 atoms, 200 k-points, 1 k-point for the optics, 14 empty bands): 12 s on 4 vCPUs (AMD EPYC).", "Together these used 4.2 vCPU-minutes."]}}